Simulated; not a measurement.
{"formula": "Y6PtGe2Se3", "space_group": "C2/m", "property": "plasma frequency and Fermi velocity", "method": {"name": "r²SCAN+rVV10", "program": "The DFT code and BoltzTraP2 26.3.1", "known_error": "In our tests on 28 metals, its plasma frequencies missed the measured ones by 13% in the median and were mostly too high, most of all in the magnets Fe and FeSn, at 1.7 and 2.6 times the measured."}, "notes": ["BoltzTraP2 interpolated the bands from 314 irreducible k-points. The sums over the Fermi surface are at 300 K, without spin–orbit coupling. The plasma frequency is Drude's, unscreened. All electrons are taken to have one mean free path λ, which isn't calculated. Correlations that make electrons heavier are left out.", "These are the figures of the magnetic order that is given, and can change much with that order."], "caution": "The crystal's structure or ground state is in some doubt; see the notes after the results.", "structure": {"cell": {"a": 18.066, "b": 4.085, "c": 8.285, "beta": 105.32}, "sites": [["Y", "4i", 0.1632, 0, 0.0883], ["Y", "4i", 0.1701, 0, 0.5742], ["Y", "4i", 0.4989, 0, 0.7592], ["Pt", "2a", 0, 0, 0], ["Ge", "4i", 0.3353, 0, 0.6702], ["Se", "2c", 0, 0, 0.5], ["Se", "4i", 0.3315, 0, 0.1686]], "relaxed_in": "r²SCAN+rVV10", "starting_structure": "a calculated one from the Alexandria database"}, "values": {"plasma_frequency_eV": 1.81, "rms_fermi_velocity_1e5_m_per_s": 2.97, "resistivity_times_mean_free_path_1e-16_ohm_m2": 48.1, "lowest_plasma_frequency_eV": 1.1, "highest_plasma_frequency_eV": 2.44, "resistivity_times_mean_free_path_along_best_axis_1e-16_ohm_m2": 28.5, "resistivity_times_mean_free_path_along_worst_axis_1e-16_ohm_m2": 121}, "ground_state": {"method": "r²SCAN+rVV10", "program": "dft", "energy_above_hull_meV_per_atom": 73, "magnetic_order": "antiferromagnetic"}, "notes_on_the_results": {"notes": ["The plasma frequency is 2.44 eV along b, 1.65 at 31° from the normal to the ab plane and 1.10 at 9° from [10−1], with a root mean square of 1.81. On their own k-mesh, these sums have 0.35 states per eV and atom at the Fermi level.", "The resistivity times λ is 28.5 × 10⁻¹⁶ Ω m² along b, 52.6 at 30° from [101] and 121 at 12° from [10−1], with a harmonic mean of 48.1.", "The remaining notes are on the crystal's structure and ground state.", "Each spin is spread over several atoms or lies between them. The spin density's absolute value adds up to 0.86 μB per formula unit, and the moments within atomic spheres, without their signs, to 0.25. The state that counts as parallel spins has a net moment of 0.52 μB per formula unit. DFT often gives a metal weak moments that the real one lacks, so this one's may not be real.", "A further run with spin–orbit coupling ended with markedly other moments than the ground state's, which may or may not be the coupling's doing."]}, "run_times": {"this_property": ["r²SCAN+rVV10 single point with band energies, 5 runs (24 atoms, 144 k-points, spin-polarised): from 84 s (bands at 111 k-points) to 3.1 min (bands at 320 k-points) on 16 vCPUs (Intel Xeon), summing to 11 min.", "BoltzTraP2, band interpolation and Boltzmann transport, 3 runs (24 atoms): from 4 s (14 bands, 43 irreducible k-points) to 6 s (16 bands, 314 irreducible k-points) on 4 vCPUs, summing to 14 s.", "Together these used 2.9 vCPU-hours."]}}